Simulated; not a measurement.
{"formula": "YSc5In6", "space_group": "Immm", "property": "relaxed structure and formation energy", "method": {"name": "r²SCAN", "program": "dft", "known_error": "On alloys and other crystals with few anions or none in our tests, it missed measured formation enthalpies by 0.05 eV per atom and volumes by 1.5% on average. Its competing phases and elements may have used any of our builds. Put on one zero, their energies agreed within 0.13 meV per atom in nine of ten, but about one magnetic run in fifty ended in another state."}, "notes": ["A learned potential took the relaxation's first steps, and DFT finished it. No distortion of lower symmetry was looked for, except any that an order of spins or orbitals brings, so the crystal may be unstable against one.", "The hull is built from a list of measured and predicted phases of these elements, in the same method. Most of those were relaxed by a learned potential and then loosely by DFT, which in a few left the potential's cell as it was.", "In our tests the cohesive energies of 22 transition metals missed by 0.4 eV per atom on average, and a compound carries its elements' errors in proportion.", "The states at the Fermi level are averaged over about 0.1 eV.", "A label such as Sc1 counts that element's sites, in the structure's order.", "The formation energy is relative to hcp Y (ferromagnetic in r²SCAN, unlike the real metal; the moments lower that metal by about 40 meV per Y atom), hcp Sc (ferromagnetic in r²SCAN, unlike the real metal; the moments lower that metal by about 40 meV per Sc atom) and tetragonal In.", "Our list of phases has no other structure of this formula, so none was compared.", "r²SCAN can give a metal moments that are too large, or that the real one lacks, and can choose the wrong order."], "values": {"formation_energy_eV_per_atom": -0.556, "energy_above_hull_meV_per_atom": 11, "cohesive_energy_eV_per_atom": 3.78, "band_gap_eV": 0.0, "states_at_fermi_level_per_eV_per_atom": 0.56, "unenhanced_sommerfeld_coefficient_mJ_per_K2_per_mol_of_atoms": 1.31, "density_g_per_cm3": 6.03, "volume_Å3_per_atom": 22.99, "magnetic_order": "antiferromagnetic", "kind_of_order_is_decided_in_this_method": true, "net_moment_μB_per_formula_unit": 0.0, "dimensions_of_bonding": 3, "is_polar": false, "nearest_neighbours_Å": {"Sc–In": 3.1, "Y–In": 3.2}, "neighbours": {"Y": "8 In at 3.20 Å and 4 Sc at 3.27 Å [cuboctahedron]", "Sc1": "8 In (4 at 3.14 and 4 at 3.17 Å) and 4 Sc at 3.24 Å [cuboctahedron]", "Sc2": "8 In (2 at 3.14, 4 at 3.15 and 2 at 3.16 Å) and 4 Sc (2 at 3.20 and 2 at 3.24 Å) [cuboctahedron]", "Sc3": "8 In (2 at 3.10, 4 at 3.18 and 2 at 3.24 Å), 2 Sc at 3.20 Å and 2 Y at 3.27 Å [cuboctahedron]", "In1": "6 Sc (4 at 3.14 and 2 at 3.24 Å), 2 Y at 3.20 Å and 4 In at 3.26 Å [cuboctahedron]", "In2": "7 Sc at 3.10 to 3.18 Å, 4 In (2 at 3.20 and 2 at 3.26 Å) and 1 Y at 3.20 Å [cuboctahedron]"}, "lowest_mixture_of_other_formulas": [{"formula": "ScIn", "space_group": "P4/mmm", "share_of_atoms": 0.691, "formation_energy_eV_per_atom": -0.556, "structure_is_from": "the Materials Project"}, {"formula": "Y2Sc3In4", "space_group": "Pnma", "share_of_atoms": 0.214, "formation_energy_eV_per_atom": -0.575, "structure_is_by_analogy": true}, {"formula": "Y3In5", "space_group": "Pnma", "share_of_atoms": 0.095, "formation_energy_eV_per_atom": -0.621, "structure_is_from": "the Materials Project"}], "energy_above_that_mixture_meV_per_atom": 11}, "structure": {"cell": {"a": 4.576, "b": 8.772, "c": 13.745}, "sites": [["Y", "2a", 0, 0, 0], ["Sc", "2d", 0.5, 0, 0.5], ["Sc", "4i", 0, 0, 0.3328], ["Sc", "4j", 0.5, 0, 0.1701], ["In", "4h", 0, 0.2447, 0.5], ["In", "8l", 0, 0.2525, 0.1685]], "relaxed_in": "r²SCAN", "before_relaxation": {"source": "a calculated one from the Alexandria database", "space_group": "Immm", "cell": {"a": 4.618, "b": 8.703, "c": 13.842}, "sites": [["Y", "2a", 0, 0, 0], ["Sc", "2d", 0.5, 0, 0.5], ["Sc", "4i", 0, 0, 0.3324], ["Sc", "4j", 0.5, 0, 0.1693], ["In", "4h", 0, 0.2442, 0.5], ["In", "8l", 0, 0.2528, 0.1687]]}}, "notes_on_the_results": {"notes": ["The relaxed crystal is itself among the listed phases, one from Alexandria."]}, "run_times": {"relaxation_and_ground_state": ["The learned potential PET-MAD, first guess at the structure, which DFT may not use (12 atoms): 11 s on 4 vCPUs (Intel Xeon).", "r²SCAN single point, 10 runs (12 atoms): from 13 s (144 k-points, light settings) to 38 s (144 k-points, spin-polarised, light settings) on 4 vCPUs (AMD EPYC), summing to 4.4 min.", "r²SCAN single point, 24 runs (spin-polarised): from 12 s (24 atoms, 72 k-points, light settings) to 59 s (24 atoms, 96 k-points, light settings) on 16 vCPUs (AMD EPYC), summing to 12 min.", "r²SCAN relaxation, 2 runs (spin-polarised): 32 s (12 atoms, 135 k-points, 6 steps) and 46 s (24 atoms, 162 k-points, 4 steps) on 16 vCPUs (AMD EPYC).", "r²SCAN single point with band energies (24 atoms, 162 k-points, bands at 84 k-points, spin-polarised): 73 s on 16 vCPUs (AMD EPYC).", "Together these used 4.2 vCPU-hours."]}}